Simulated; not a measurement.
{"material": "amorphous Si₇₅Al₁₇Ge₈ oxide", "family": "silicate glasses and oxynitrides", "design": {"base": "Si", "second": "Al", "second_percent": 17, "third": "Ge", "third_percent": 8, "fourth": null, "fourth_percent": 0, "nitrogen": 0}, "nominal_atomic_percent": {"Al": 5.83, "Ge": 2.74, "O": 65.69, "Si": 25.73}, "method": "The learned potential PET-MAD-S 1.6 cooled 6 melts of about 102 atoms (starting temperature 4300 to 4400 K) at 94 to 98 K/ps, with its pressure corrected to DFT's, to 45% of their starting temperature, and then to 300 K in a few ps. r²SCAN+rVV10 then relaxed each glass's atoms and volume at 0 K. Springs kept the hot anions from pairing. So fast a quench leaves more disorder than a real glass has, and the composition may really crystallise or unmix. VASP then calculated the cells in r²SCAN+rVV10 at one k-point, without spin. A cell counts as relaxed if no force is over 0.15 eV/Å. A learned potential proposes how the ions follow a strain or a field, and directions in which it slides are pinned. That can leave one cell's modulus a fifth too high. The moduli are Voigt's averages, an upper bound. Neighbours are counted within 1.32 times the cation's usual distance to its three nearest anions, and their means are over the cations. The mean bond length averages each kind of bond's median. The formation energy is from the elements' crystals and molecules, whose runs had their own cutoff and k-meshes, with no correction. The electrons' responses are plain r²SCAN's. The spectrum is of independent electrons on a finer mesh, with the empty bands raised by HSE06's shift. Tauc's line is fitted where α is 30,000 to 200,000 per cm, and no gap is given where it ends well below the cells' lowest transitions. The index is at 633 nm, from ε∞ in a finite field, with that spectrum's dispersion.", "check_against_measurements": {"summary": "Against measurements on dense films and bulk glasses of oxides and oxynitrides, this method's mean error, and its root-mean-square error in a change, were: density 1% low and 5% (45 cases); Young's modulus 18% low and 21% (29 cases); index 1% high and 3% (34 cases); dielectric constant κ 3% low and 37% (76 cases); Tauc gap 13% low and 23% (31 cases, and 1 with no value). Over amorphous materials of all sorts, they were 1% high and 2% for 50 bond lengths, and 1% high and 13% for 53 coordination numbers. No formation energy or thermal conductivity was compared.", "properties": {"density": {"bar": "met", "least_change_taken_as_resolved": "12%"}, "Young's modulus": {"bar": "missed, with an error in a change of 21% (23% among films), against a bar of 11% and 64% for predicting no change", "least_change_taken_as_resolved": "26%"}, "refractive index": {"bar": "missed, with an error in a change of 4.1% among films, against a bar of 3.5% and 19% for predicting no change", "least_change_taken_as_resolved": "7%"}, "dielectric constant κ": {"bar": "missed, with an error in a change of 37% (45% among films), against a bar of 15% and 90% for predicting no change", "least_change_taken_as_resolved": "57%"}, "Tauc gap": {"bar": "missed, with an error in a change of 23%, against a bar of 9% and 39% for predicting no change", "least_change_taken_as_resolved": "26%"}, "mean bond length": {"bar": "missed, with an error in a change of 2.7% among films, against a bar of 2% and 22% for predicting no change", "least_change_taken_as_resolved": "4%"}, "mean coordination number": {"bar": "missed, with an error in a change of 13% (15% among films), against a bar of 10% and 69% for predicting no change", "least_change_taken_as_resolved": "17%"}}}, "density_g_per_cm3": {"mean": 2.401, "standard_error": 0.042, "cells": 6}, "youngs_modulus_gpa": {"mean": 66.575, "standard_error": 3.341, "cells": 6}, "refractive_index": {"mean": 1.493, "standard_error": 0.009, "cells": 4}, "static_dielectric_constant": {"mean": 4.298, "standard_error": 0.143, "cells": 4}, "tauc_gap_ev": {"mean": 6.291, "standard_error": 0.132, "cells": 4}, "mean_coordination": {"mean": 4.01, "standard_error": 0.018, "cells": 6}, "mean_bond_length_angstrom": {"mean": 1.651, "standard_error": 0.002, "cells": 6}, "formation_energy_ev_per_atom": {"mean": -2.873, "standard_error": 0.007, "cells": 6}, "reuss_lower_bound_on_youngs_modulus_gpa": 59.512, "neighbours": {"Al": {"O": {"number": 4.0, "median_distance_angstrom": 1.747}}, "Ge": {"O": {"number": 4.059, "median_distance_angstrom": 1.744}}, "O": {"Al": {"number": 0.36, "median_distance_angstrom": 1.747}, "Ge": {"number": 0.172, "median_distance_angstrom": 1.744}, "Si": {"number": 1.562, "median_distance_angstrom": 1.619}}, "Si": {"O": {"number": 4.006, "median_distance_angstrom": 1.619}}}, "spectrum": {"note": "Near and below the gap it includes the defect states that so fast a quench leaves.", "photon_energy_ev": [5.3, 5.8, 6.3, 6.8, 7.3, 7.8, 8.3, 8.8, 9.3], "epsilon_2": [0.001, 0.006, 0.03, 0.053, 0.126, 0.21, 0.331, 0.505, 0.663]}, "notes_on_the_results": {"remarks": ["HSE06's highest filled and lowest empty levels at Γ, which may be a defect's, lie 5.79, 4.48, 5.84, 5.84 eV apart in the cells. It puts the six levels on each side of the gap 1.23 eV further apart, on average, than r²SCAN does.", "Tauc's line is fitted to the cells' mean r²SCAN spectrum of independent electrons, raised by that much, where α is 30,000 to 200,000 cm⁻¹. α first reaches 10,000 cm⁻¹ at 6.75 eV and 100,000 cm⁻¹ at 8.50 eV.", "The cells' own indices are 1.518, 1.478, 1.487, 1.489, and those cells' mean density is 2.399 g/cm³."]}, "run_times": ["melt and quench on the learned potential PET-MAD-S 1.6 (with VASP's single points, to correct its pressure), 6 runs (99 to 102 atoms): 4,592 to 7,268 s each on 4 vCPUs (AMD EPYC, Intel Xeon).", "r²SCAN+rVV10 relaxation in VASP, 6 runs (99 to 102 atoms): 471 to 1,188 s each on 16 vCPUs (AMD EPYC, Intel Xeon).", "r²SCAN response to a field in VASP, 4 runs (99 to 102 atoms): 878 to 2,991 s each on 16 vCPUs (AMD EPYC, Intel Xeon).", "r²SCAN+rVV10 force constants in VASP, 4 runs (99 to 102 atoms): 1,044 to 2,287 s each on 16 vCPUs (AMD EPYC, Intel Xeon).", "r²SCAN+rVV10 elastic constants in VASP, 6 runs (99 to 102 atoms): 1,814 to 2,762 s each on 16 vCPUs (AMD EPYC, Intel Xeon).", "HSE06 levels in VASP, 4 runs (99 to 102 atoms): 152 to 215 s each on 16 vCPUs (AMD EPYC, Intel Xeon).", "r²SCAN optical spectrum in VASP, 4 runs (99 to 102 atoms): 567 to 1,189 s each on 16 vCPUs (AMD EPYC, Intel Xeon).", "r²SCAN response to a field in VASP (again, by damped steps, as the Born charges had missed their sum rule), 2 runs (102 atoms): 2,845 to 2,928 s each on 16 vCPUs (AMD EPYC)."]}